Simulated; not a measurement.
{"formula": "MgCrV(PO4)2F2", "space_group": "P1", "property": "relaxed structure and formation energy", "method": {"name": "r²SCAN+U (U = 1 eV on Cr and 1 eV on V)", "program": "dft", "known_error": "On oxides and halides with a U in our tests, it missed measured formation enthalpies by 0.03 eV per atom and volumes by 1% on average. Its competing phases and elements may have used any of our builds. Put on one zero, their energies agreed within 0.13 meV per atom in nine of ten, but about one magnetic run in fifty ended in another state."}, "notes": ["A learned potential took the relaxation's first steps, and DFT finished it. No distortion of lower symmetry was looked for, except any that an order of spins or orbitals brings, so the crystal may be unstable against one.", "The hull is built from a list of measured and predicted phases of these elements, in the same method. Most of those were relaxed by a learned potential and then loosely by DFT, which in a few left the potential's cell as it was.", "The energies of the metals with a U, and of O₂, F₂ and Cl₂, each have a shift that is fitted to measured formation enthalpies.", "In our tests on fluorides of Cr and Co, the method favoured the metal's higher valence by about 0.2 eV per metal atom, which bears on the energy above the hull.", "A label such as P1 counts that element's sites, in the structure's order.", "The relaxed crystal is itself among the listed phases, one from the Materials Project.", "In our tests on oxides, the gap in r²SCAN with a U missed measured ones by 0.5 eV on average, and was about as often too wide as too narrow.", "r²SCAN+U can choose the wrong magnetic order, or give one to a crystal that really has none."], "caution": "Some of these results are doubtful; see the notes after them.", "values": {"formation_energy_eV_per_atom": -2.745, "energy_above_hull_meV_per_atom": 42, "band_gap_eV": 1.61, "gap_is_direct": true, "least_direct_gap_eV": 1.61, "density_g_per_cm3": 3.4, "volume_Å3_per_atom": 11.58, "magnetic_order": "ferromagnetic", "kind_of_order_is_decided_in_this_method": false, "net_moment_μB_per_formula_unit": 5.0, "dimensions_of_bonding": 3, "is_polar": true, "nearest_neighbours_Å": {"P–O": 1.51, "V–O": 1.87, "Cr–F": 1.88, "Mg–F": 1.94}, "neighbours": {"Mg": "1 F at 1.94 Å and 4 O at 2.04 to 2.08 Å", "Cr": "2 F at 1.88 and 1.99 Å and 4 O at 1.92 to 2.02 Å [CrF₂O₄ octahedron, angles 85 to 95°]", "V": "4 O at 1.87 to 2.06 Å and 2 F at 1.94 and 2.07 Å [VO₄F₂ octahedron, angles 81 to 101°]", "P1 and P2": "4 O at 1.51 to 1.58 Å", "O1, O4 and O8": "1 P at 1.51 to 1.53 Å and 1 Cr at 1.92 to 1.97 Å (P–O–Cr 139 to 144°)", "O2, O3 and O7": "1 P at 1.55 to 1.58 Å, 1 V at 1.97 to 2.06 Å and 1 Mg at 2.04 to 2.08 Å", "O5": "1 P at 1.56 Å, 1 Cr at 2.02 Å and 1 Mg at 2.06 Å", "O6": "1 P at 1.54 Å and 1 V at 1.87 Å (P–O–V 149°)", "F1": "1 Mg at 1.94 Å, 1 Cr at 1.99 Å and 1 V at 2.07 Å", "F2": "1 Cr at 1.88 Å and 1 V at 1.94 Å (Cr–F–V 132°)"}, "shortest_distances_of_other_pairs_Å": {"Mg–V": 3.04, "Mg–Cr": 3.43, "Cr–V": 3.5}, "lowest_mixture_of_other_formulas": [{"formula": "CrPO4", "space_group": "Imma", "share_of_atoms": 0.4, "formation_energy_eV_per_atom": -2.47, "structure_is_from": "the Materials Project"}, {"formula": "VPO4", "space_group": "Cmcm", "share_of_atoms": 0.4, "formation_energy_eV_per_atom": -2.574, "structure_is_from": "the Materials Project"}, {"formula": "MgF2", "space_group": "P4_2/mnm", "share_of_atoms": 0.2, "formation_energy_eV_per_atom": -3.849, "structure_is_from": "the Materials Project"}], "energy_above_that_mixture_meV_per_atom": 42}, "structure": {"cell": {"a": 5.166, "b": 5.325, "c": 7.233, "alpha": 107.34, "beta": 108.83, "gamma": 97.82}, "sites": [["Mg", "1a", 0, 0, 0], ["Cr", "1a", 0.2669, 0.6081, 0.6738], ["V", "1a", 0.2713, 0.6195, 0.1935], ["P", "1a", 0.5801, 0.2586, 0.9411], ["P", "1a", 0.9351, 0.9739, 0.422], ["O", "1a", 0.0242, 0.8369, 0.5816], ["O", "1a", 0.1062, 0.9259, 0.2744], ["O", "1a", 0.3585, 0.2667, 0.0442], ["O", "1a", 0.5359, 0.4222, 0.8007], ["O", "1a", 0.5786, 0.9569, 0.8346], ["O", "1a", 0.6272, 0.8459, 0.2657], ["O", "1a", 0.8893, 0.3612, 0.1059], ["O", "1a", 0.9704, 0.2751, 0.5273], ["F", "1a", 0.141, 0.6836, 0.9134], ["F", "1a", 0.3952, 0.548, 0.4525]], "relaxed_in": "r²SCAN+U (U = 1 eV on Cr and 1 eV on V)", "before_relaxation": {"source": "a calculated one from the Materials Project", "space_group": "P1", "cell": {"a": 5.223, "b": 5.408, "c": 7.396, "alpha": 107.55, "beta": 109.09, "gamma": 97.22}, "sites": [["Mg", "1a", 0, 0, 0], ["Cr", "1a", 0.2629, 0.604, 0.667], ["V", "1a", 0.2655, 0.614, 0.1869], ["P", "1a", 0.5747, 0.2523, 0.9334], ["P", "1a", 0.929, 0.971, 0.4156], ["O", "1a", 0.0233, 0.8367, 0.5737], ["O", "1a", 0.0933, 0.9182, 0.2655], ["O", "1a", 0.3556, 0.2632, 0.037], ["O", "1a", 0.5288, 0.412, 0.7934], ["O", "1a", 0.5764, 0.952, 0.8315], ["O", "1a", 0.6201, 0.8489, 0.2667], ["O", "1a", 0.884, 0.3548, 0.096], ["O", "1a", 0.9671, 0.2711, 0.5186], ["F", "1a", 0.1378, 0.6831, 0.9083], ["F", "1a", 0.39, 0.5417, 0.4446]]}}, "notes_on_the_results": {"notes": ["Another state ties with parallel spins, which are shown by convention.", "Through its 4 O and 1 F, Mg shares edges with 2 V and 1 P, and corners with 2 Cr and 2 P. Through its 4 O and 2 F, Cr shares corners with 2 Mg, 2 V and 4 P. Through its 4 O and 2 F, V shares edges with 2 Mg, and corners with 2 Cr and 4 P. Through its 4 O, P1 shares an edge with 1 Mg, and corners with 1 Mg, 2 Cr and 2 V. Through its 4 O, P2 shares corners with 1 Mg, 2 Cr and 2 V.", "The formation energy is relative to hcp Mg, Cr's fitted energy, V's fitted energy, black P (measured enthalpies usually start from red P or else from white P, which lies higher), O₂'s fitted energy and F₂'s fitted energy.", "Another structure of this formula, one from the Materials Project in space group P-1, lies 3 meV per atom below the crystal, which counts as a tie, and has nearly the same volume.", "The magnetic order is undecided, since the lowest states are too close to rank with confidence.", "The gap depends on the order: in r²SCAN+U and on the same k-points, another state, with opposed spins and no net moment, has a gap that is 0.06 eV wider.", "Occupations of the d shells' natural orbitals, out of 1 for each spin, with U = 1 eV on Cr and 1 eV on V: Cr, majority 0.98, 0.97 × 2, 0.28, 0.24 and minority 0.23, 0.19, 0.09, 0.08, 0.07; V, majority 0.99 × 2, 0.25, 0.18, 0.15 and minority 0.21, 0.16, 0.11, 0.07, 0.06.", "The electrons with a U may settle in several states, and this is the lowest that a search found in this cell.", "The band gap is direct, at the zone-boundary point k = (0, 0.5, 0). Both edges of the gap belong to the majority spin. Here k is in the reciprocal axes of the conventional cell."]}, "run_times": {"relaxation_and_ground_state": ["The learned potential PET-OMat, first guess at the structure, which DFT may not use (15 atoms): 12 s on 4 vCPUs (AMD EPYC).", "r²SCAN+U single point, 21 runs (spin-polarised): from 11 s (30 atoms, 20 k-points, light settings) to 85 s (30 atoms, 135 k-points) on 16 vCPUs, summing to 7.6 min.", "r²SCAN+U single point, 8 runs (15 atoms, light settings): from 12 s (45 k-points) to 73 s (48 k-points, spin-polarised) on 4 vCPUs, summing to 5.6 min.", "r²SCAN+U search for the lowest filling of the orbitals, 2 runs (15 atoms, 18 k-points, spin-polarised, light settings): 57 to 66 s each on 4 vCPUs.", "r²SCAN+U relaxation (15 atoms, 60 k-points, spin-polarised, 7 steps): 35 s on 16 vCPUs (Intel Xeon).", "r²SCAN+U single point with band energies, 3 runs (15 atoms, 270 k-points, spin-polarised): from 33 s (bands at 15 k-points) to 73 s (bands at 185 k-points) on 16 vCPUs (AMD EPYC), summing to 2.3 min.", "Together these used 3.3 vCPU-hours."]}}